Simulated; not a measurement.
{"material": "HfO2 with La on 12.5% of the cation sites and compensating vacancies on 3.12% of the O sites, as a (001) film at -2% biaxial strain", "wanted": "its permittivity, stiffness and piezoelectric constants", "series": ["HfO2 with 2n La on cation sites and n anion vacancies, in a cell of 32 formula units, as a (001) film at -2% strain: the number n changes", "Fluorite oxides with 4 La on cation sites and 2 anion vacancies, in a cell of 32 formula units, as a (001) film at -2% strain: the host changes", "HfO2 with 4 X on cation sites and 2 anion vacancies, in a cell of 32 formula units, as a (001) film at -2% strain: the element X changes", "HfO2 with 4 La on cation sites and 2 anion vacancies, in a cell of 32 formula units, as a (001) film: the strain changes"], "method": "Plane-wave PAW DFT in our DFT code, at 0 K, in a neutral periodic cell of 32 formula units, Hf28La4O62, with a smooth cutoff centred at 570 eV (510 in HSE06). Structures were searched with the learned potential PET-MAD, and relaxed on the forces of r²SCAN+rVV10. The cations are in one fixed quasi-random arrangement. Vacancies and guest anions are on the lowest sites that a search of each stress-free phase found. The search for the tetragonal phase leans against forms in which Hf and Zr lose their eighth bond, so such a form can lie lower. The film is a bulk cell with no surfaces, whose plane is held at this strain from the same composition's stress-free polar phase (positive is tensile). It can stretch and shear out of that plane. The other phases are clamped to that plane, each in the lowest of the orientations that fit it best. One that wasn't found may last in an orientation that fits less well. Values in r²SCAN, PBEsol and LDA are each relaxed again in that functional, on its own lattice. Gaps are between the last filled and the first empty level on four k-points that include Γ, after a search for lower electronic states, and HSE06's are on the r²SCAN+rVV10 structures. Optical permittivities and Born charges are by perturbation theory, on k-points that our DFT code refines. The ions' harmonic response, the stiffness and the Berry phases are by finite differences on the k-point (¼, ¼, ¼).", "definitions": "Permittivities are relative and at fixed strain, stiffnesses are at fixed field, and piezoelectric constants are the proper ones. All are those of one domain, with no part from moving walls, hopping defects or a change of phase. Axes 1, 2 and 3 are x, y and z, which lie along or near each cell's a, b and c. In the polar phase a is the long axis, and c points along the polarisation as counted from the fluorite structure. The tetragonal phase has a cell like the fluorite's, and its fourfold axis is that of its largest shift, which is usually a. d33f is along the normal of the film, with the plane across it clamped. A mean is a third of the trace. Stiffnesses are the slopes of the stress in the strained state, and C13 is that of σ3. The effective polar frequency is that at which one vibration with all the Born charges' strength would give the ions' part of the permittivity. The shifts are means along axis 3, for a field or a strain along it, and linearity is tested only there. Coordinations are Hoppe's effective ones.", "known_errors": ["Mean errors of r²SCAN+rVV10 against measurements at room temperature, with marks that were set beforehand: monoclinic and polar fluorites' static permittivity, 17% on 4 values (mark 25%); bulk yttria-stabilised zirconia's static permittivity, 21% on 4 values (mark 20%) and 44% on 1 change with doping, which misses; doped tetragonal and cubic films' static permittivity, 41% on 6 values (mark 25%), which misses; yttria-stabilised zirconia's optical permittivity, 9% on 1 value (mark 10%).", "For HfO2 and its alloys alone, the sizes were off by these amounts: static permittivity −31 to +145% (8 values).", "For ZrO2 and its alloys alone, the sizes were off by these amounts: static permittivity −11 to +27% (6 values); optical permittivity +9% (1 value).", "Laboratories differ by up to about half on these permittivities. Stiffnesses, piezoelectric constants, strained films and uncompensated vacancies weren't checked against measurements.", "Against denser k-meshes, in one or two doped cells, the semilocal permittivities, stiffnesses and e33 moved by 0.2% at most, and the shears' e by under 2%, but the one k-point splits tetragonal HfO2's two equal principal values by up to 6%.", "In 16 polar cells VASP, along our DFT code's patterns of shifts, differed on average by 2.9% in the ions' part of ε33, 3.7% in e33 and 0.6% in C33.", "In 3 doped hafnias, the standard deviation between two or three quasi-random arrangements was 0 to 2% in the monoclinic phase's mean static permittivity, 1 to 5% in the polar one's, 18 to 39% in the tetragonal one's and 7 to 43% in e33.", "In 5 doped zirconias, the standard deviation between two or three quasi-random arrangements was 0 to 1% in the monoclinic phase's mean static permittivity, 1 to 10% in the polar one's, 2 to 7% in the tetragonal one's and 3 to 32% in e33."], "doubts": ["Some of these results are doubtful; see the notes after them."], "phases": {"polar orthorhombic (Pca2₁)": {"mean_static_permittivity": {"r²SCAN+rVV10": 24.4, "r²SCAN": 23.7, "PBEsol": 26.1}, "static_permittivity_normal_to_the_film": {"r²SCAN+rVV10": 26.7, "r²SCAN": 25.7, "PBEsol": 28.7}, "static_permittivity_11_22_33": {"r²SCAN+rVV10": [21.8, 24.6, 26.7], "r²SCAN": [22.0, 23.4, 25.7], "PBEsol": [22.6, 27.0, 28.7]}, "mean_optical_permittivity": {"r²SCAN+rVV10": 4.69, "r²SCAN": 4.67, "PBEsol": 5.1}, "e33_C_per_m2": {"r²SCAN+rVV10": 0.11, "r²SCAN": 0.08, "PBEsol": 0.27}, "e31_C_per_m2": {"r²SCAN+rVV10": 0.49, "r²SCAN": 0.01, "PBEsol": 0.7}, "e32_C_per_m2": {"r²SCAN+rVV10": -0.96, "r²SCAN": -0.95, "PBEsol": -0.85}, "e15_C_per_m2": {"r²SCAN+rVV10": 0.52, "r²SCAN": 0.31, "PBEsol": 0.5}, "e24_C_per_m2": {"r²SCAN+rVV10": 1.04, "r²SCAN": 0.79, "PBEsol": 1.18}, "d33f_pm_per_V": {"r²SCAN+rVV10": 0.58, "r²SCAN": 0.34, "PBEsol": 1.12}, "C11_C22_C33_GPa": {"r²SCAN+rVV10": [352, 385, 411], "r²SCAN": [355, 380, 403], "PBEsol": [336, 372, 397]}, "C23_C13_C12_GPa": {"r²SCAN+rVV10": [153, 141, 166], "r²SCAN": [149, 136, 161], "PBEsol": [149, 135, 161]}, "C44_C55_C66_GPa": {"r²SCAN+rVV10": [75, 65, 97], "r²SCAN": [78, 67, 95], "PBEsol": [68, 64, 92]}, "gap_eV": {"r²SCAN+rVV10": 4.41, "r²SCAN": 4.47, "PBEsol": 3.86, "HSE06": 5.56}, "lattice_constants_A": {"r²SCAN+rVV10": [5.163, 4.992, 5.221], "r²SCAN": [5.184, 5.005, 5.231], "PBEsol": [5.156, 4.989, 5.217]}, "no_value": {"LDA": "It distorted past our own limits for counting it as that phase, or changed its variant. It ended 0.46 Å rms from the pure polar phase, with 12 atoms over 0.7 Å from its sites, and 36% of the way to the antipolar phase."}, "what_explains_them_in_r²SCAN+rVV10": {"angles_deg": [89.5, 89.7, 90.0], "volume_per_cation_site_A3": 33.64, "density_g_per_cm3": 10.097, "by_element": {"La": {"coordination": 7.4, "bond_A": 2.422, "bader_charge_e": 2.14, "mean_born_charge_e": 4.27, "shift_against_O_pm_per_MV_per_cm": 0.97, "shift_against_O_pm_per_percent_of_strain": -0.32}, "Hf": {"coordination": 6.5, "bond_A": 2.113, "bader_charge_e": 2.71, "mean_born_charge_e": 5.17, "shift_against_O_pm_per_MV_per_cm": 0.91, "shift_against_O_pm_per_percent_of_strain": -0.12}, "O": {"coordination": 3.2, "bond_A": 2.125, "bader_charge_e": -1.36, "mean_born_charge_e": -2.61}}, "mean_stress_in_the_plane_GPa": -8.1, "anions'_mean_polar_shift_A": 0.181, "vacancies'_and_guest_anions'_sites": [{"what": "anion vacancy", "bonded_sites": ["Hf", "Hf", "La"], "nearest_dopant_A": 2.0, "nearest_vacancy_A": 6.0}, {"what": "anion vacancy", "bonded_sites": ["Hf", "Hf", "Hf", "Hf"], "nearest_dopant_A": 4.1, "nearest_vacancy_A": 6.0}], "effective_polar_frequency_per_cm": 277, "ions'_part_of_the_permittivity_33": {"linear": 22.0, "between fields of ±1 MV/cm": 22.0}, "with_the_ions_clamped": {"e33_C_per_m2": 0.44, "C33_GPa": 456}, "ions'_part_of_e33_C_per_m2": {"linear": -0.33, "between strains of ±0.5%": -0.33}}}, "tetragonal (P4₂/nmc)": {"orientation": "It has its fourfold axis along the film's normal.", "mean_static_permittivity": {"r²SCAN+rVV10": 29.2, "r²SCAN": 29.9, "PBEsol": 30.2, "LDA": 30.5}, "static_permittivity_normal_to_the_film": {"r²SCAN+rVV10": 22.5, "r²SCAN": 20.5, "PBEsol": 24.0, "LDA": 26.4}, "static_permittivity's_principal_values": {"r²SCAN+rVV10": [21.5, 25.8, 40.2], "r²SCAN": [20.4, 27.9, 41.4], "PBEsol": [22.8, 27.0, 40.8], "LDA": [23.0, 25.5, 43.0]}, "mean_optical_permittivity": {"r²SCAN+rVV10": 4.69, "r²SCAN": 4.65, "PBEsol": 5.09, "LDA": 5.13}, "gap_eV": {"r²SCAN+rVV10": 4.44, "r²SCAN": 4.52, "PBEsol": 3.97, "LDA": 3.89, "HSE06": 5.62}, "lattice_constants_A": {"r²SCAN+rVV10": [5.163, 4.992, 5.252], "r²SCAN": [5.184, 5.005, 5.282], "PBEsol": [5.156, 4.989, 5.242], "LDA": [5.107, 4.948, 5.185]}, "share_of_Hf_and_Zr_with_eight_bonds_of_those_that_vacancies_allow": {"r²SCAN+rVV10": 0.43, "r²SCAN": 0.38, "PBEsol": 0.43, "LDA": 0.52}, "what_explains_them_in_r²SCAN+rVV10": {"angles_deg": [89.8, 90.9, 90.0], "volume_per_cation_site_A3": 33.84, "density_g_per_cm3": 10.037, "by_element": {"La": {"coordination": 7.5, "bond_A": 2.427, "bader_charge_e": 2.14, "mean_born_charge_e": 4.24, "shift_against_O_pm_per_MV_per_cm": 0.9}, "Hf": {"coordination": 6.6, "bond_A": 2.129, "bader_charge_e": 2.72, "mean_born_charge_e": 5.2, "shift_against_O_pm_per_MV_per_cm": 0.71}, "O": {"coordination": 3.3, "bond_A": 2.144, "bader_charge_e": -1.37, "mean_born_charge_e": -2.62}}, "mean_stress_in_the_plane_GPa": -4.7, "anions'_mean_tetragonal_shift_along_a_b_c_A": [0.03, 0.06, 0.18], "vacancies'_and_guest_anions'_sites": [{"what": "anion vacancy", "bonded_sites": ["Hf", "Hf", "Hf", "Hf"], "nearest_dopant_A": 4.1, "nearest_vacancy_A": 6.0}, {"what": "anion vacancy", "bonded_sites": ["Hf", "Hf", "Hf", "Hf"], "nearest_dopant_A": 4.1, "nearest_vacancy_A": 6.0}], "effective_polar_frequency_per_cm": 247, "ions'_part_of_the_permittivity_33": {"linear": 17.9, "between fields of ±1 MV/cm": 18.0}}}, "monoclinic (P2₁/c)": {"orientation": "It has its long axis (when stress-free) along the film's normal and its twofold axis in the film's plane.", "mean_static_permittivity": {"r²SCAN+rVV10": 18.6, "r²SCAN": 18.8, "PBEsol": 19.2, "LDA": 18.6}, "static_permittivity_normal_to_the_film": {"r²SCAN+rVV10": 16.6, "r²SCAN": 16.8, "PBEsol": 17.1, "LDA": 16.5}, "static_permittivity's_principal_values": {"r²SCAN+rVV10": [16.5, 18.5, 20.8], "r²SCAN": [16.6, 18.9, 20.9], "PBEsol": [16.9, 19.2, 21.3], "LDA": [16.5, 18.5, 20.8]}, "mean_optical_permittivity": {"r²SCAN+rVV10": 4.56, "r²SCAN": 4.52, "PBEsol": 4.93, "LDA": 4.96}, "gap_eV": {"r²SCAN+rVV10": 4.27, "r²SCAN": 4.29, "PBEsol": 3.74, "LDA": 3.71, "HSE06": 5.38}, "lattice_constants_A": {"r²SCAN+rVV10": [5.163, 4.992, 5.424], "r²SCAN": [5.184, 5.005, 5.445], "PBEsol": [5.156, 4.989, 5.429], "LDA": [5.107, 4.948, 5.379]}, "what_explains_them_in_r²SCAN+rVV10": {"angles_deg": [97.1, 90.2, 90.0], "volume_per_cation_site_A3": 34.68, "density_g_per_cm3": 9.794, "by_element": {"La": {"coordination": 6.4, "bond_A": 2.374, "bader_charge_e": 2.14, "mean_born_charge_e": 4.29, "shift_against_O_pm_per_MV_per_cm": 0.71}, "Hf": {"coordination": 6.4, "bond_A": 2.104, "bader_charge_e": 2.7, "mean_born_charge_e": 5.1, "shift_against_O_pm_per_MV_per_cm": 0.48}, "O": {"coordination": 3.2, "bond_A": 2.116, "bader_charge_e": -1.36, "mean_born_charge_e": -2.58}}, "mean_stress_in_the_plane_GPa": -8.8, "vacancies'_and_guest_anions'_sites": [{"what": "anion vacancy", "bonded_sites": ["Hf", "Hf", "La"], "nearest_dopant_A": 2.0, "nearest_vacancy_A": 5.4}, {"what": "anion vacancy", "bonded_sites": ["Hf", "Hf", "Hf"], "nearest_dopant_A": 3.5, "nearest_vacancy_A": 5.4}], "effective_polar_frequency_per_cm": 324, "ions'_part_of_the_permittivity_33": {"linear": 12.1, "between fields of ±1 MV/cm": 12.1}}}}, "changes": {"from": "HfO2 with La on 12.5% of the cation sites and compensating vacancies on 3.12% of the O sites, as a (001) film at 0% biaxial strain", "the polar phase's static permittivity normal to the film": {"r²SCAN+rVV10": 0.2, "r²SCAN": -1.6, "PBEsol": 0.6, "methods_agree_on_the_sign": "no"}, "the polar phase's e33, in C/m²": {"r²SCAN+rVV10": 0.75, "r²SCAN": 0.72, "PBEsol": 0.91, "methods_agree_on_the_sign": "yes"}, "the polar phase's d33 with its plane clamped, in pm/V": {"r²SCAN+rVV10": 2.35, "r²SCAN": 2.18, "PBEsol": 2.97, "methods_agree_on_the_sign": "yes"}, "the monoclinic phase's static permittivity normal to the film, with its long axis (when stress-free) along the film's normal and its twofold axis in the film's plane": {"r²SCAN+rVV10": 0.4, "r²SCAN": 0.1, "PBEsol": 0.2, "LDA": 0.5, "methods_agree_on_the_sign": "too close to tell"}}, "r²SCAN+rVV10_structure_of_the_polar_phase": {"cell_A": [[10.326, 0.0, 0.0], [0.0, 9.984, 0.0], [0.049, 0.086, 10.441]], "fractional_positions": {"La": "0.9894 0.0048 0.9883; 0.7584 0.5110 0.7559; 0.5011 0.5159 0.4983; 0.4899 0.2265 0.2550", "Hf": "0.9952 0.9871 0.5081; 0.0285 0.7520 0.7480; 0.0192 0.7514 0.2516; 0.9841 0.4915 0.9875; 0.9905 0.4867 0.4901; 0.0187 0.2602 0.7428; 0.9901 0.2570 0.2373; 0.7685 0.9841 0.7430; 0.7793 0.9893 0.2664; 0.7367 0.7670 0.0147; 0.7443 0.7581 0.5050; 0.7504 0.4803 0.2656; 0.7318 0.2647 0.0069; 0.7377 0.2517 0.5072; 0.4911 0.9881 0.9889; 0.5023 0.9946 0.5054; 0.4875 0.7600 0.7414; 0.5176 0.7819 0.2505; 0.4867 0.4920 0.0167; 0.5203 0.2576 0.7560; 0.2643 0.9984 0.7433; 0.2512 0.0011 0.2267; 0.2384 0.7526 0.9995; 0.2376 0.7477 0.4984; 0.2721 0.4820 0.7571; 0.2371 0.4822 0.2399; 0.2356 0.2596 0.0026; 0.2440 0.2628 0.5016", "O": "0.8584 0.8381 0.8670; 0.8876 0.8388 0.6259; 0.8847 0.8469 0.3813; 0.8735 0.8417 0.1358; 0.9621 0.5769 0.8055; 0.8258 0.5798 0.5339; 0.9212 0.5839 0.3007; 0.8024 0.5841 0.9952; 0.8856 0.3228 0.8852; 0.8943 0.3470 0.6155; 0.8609 0.3444 0.3719; 0.8728 0.3789 0.1257; 0.9398 0.0776 0.7777; 0.8216 0.0737 0.5636; 0.9515 0.0848 0.3366; 0.8350 0.1268 0.1222; 0.6123 0.8529 0.8775; 0.6301 0.8954 0.6281; 0.6354 0.8796 0.3848; 0.6367 0.9126 0.1316; 0.6189 0.6562 0.6383; 0.6539 0.6411 0.3424; 0.5783 0.6598 0.0953; 0.6127 0.3825 0.8899; 0.6402 0.3721 0.6348; 0.6256 0.3733 0.3796; 0.6267 0.3963 0.1317; 0.6892 0.1382 0.8368; 0.5743 0.1528 0.5868; 0.6724 0.1259 0.3545; 0.5773 0.1521 0.0579; 0.3596 0.8603 0.8666; 0.3858 0.8646 0.6053; 0.3837 0.8553 0.1128; 0.4563 0.5958 0.8499; 0.3385 0.6253 0.6279; 0.3960 0.7065 0.3803; 0.3252 0.5993 0.0981; 0.3722 0.3535 0.8811; 0.3821 0.3501 0.6355; 0.3490 0.4015 0.3761; 0.3645 0.3614 0.1215; 0.4355 0.0845 0.8163; 0.3312 0.0976 0.5742; 0.4260 0.9778 0.3217; 0.3391 0.0966 0.0691; 0.1250 0.8793 0.8653; 0.1401 0.8887 0.6225; 0.1403 0.8908 0.3731; 0.1350 0.8731 0.1251; 0.1932 0.6444 0.8402; 0.0784 0.6515 0.5737; 0.1621 0.6344 0.3421; 0.0683 0.6455 0.0797; 0.1249 0.3865 0.8741; 0.1399 0.4005 0.6228; 0.1023 0.3677 0.3657; 0.1164 0.3854 0.1167; 0.1746 0.1452 0.8435; 0.0856 0.1542 0.5735; 0.2557 0.1659 0.3311; 0.1099 0.1394 0.1238"}}, "notes_on_the_results": {"doubts": ["In every method the polar cell lies 25 to 26% of the way from the pure phase to the antipolar phase, so its piezoelectric constants can be far from an undistorted one's.", "In every method the tetragonal cell has distorted with the cell's own period, and only 38 to 52% of the Hf and Zr that could have eight bonds keep them. That can halve its permittivity."]}, "run_times": ["one phase's search with PET-MAD, and its r²SCAN+rVV10 relaxations in our DFT code, 3 runs (94 atoms): 1,418 to 2,703 s each on 4 vCPUs (AMD EPYC).", "one phase's search with PET-MAD, and its r²SCAN+rVV10 relaxations in our DFT code, 3 runs (94 atoms): 2,529 to 3,217 s each on 8 vCPUs (AMD EPYC).", "one phase's r²SCAN+rVV10 relaxations in our DFT code as a clamped film, with starts and steps from PET-MAD, 3 runs (94 atoms): 140 to 1,112 s each on 8 vCPUs (AMD EPYC, Intel Xeon).", "r²SCAN+rVV10 relaxations and responses to fields and strains, for 3 phases, in our DFT code (94 atoms): 3,483 s on 16 vCPUs (Intel Xeon).", "the phases relaxed again in r²SCAN, in our DFT code, with steps from PET-MAD (94 atoms): 385 s on 8 vCPUs (Intel Xeon).", "r²SCAN relaxations and responses to fields and strains, for 3 phases, in our DFT code (94 atoms): 2,060 s on 16 vCPUs (Intel Xeon).", "the phases relaxed again in PBEsol, in our DFT code, with steps from PET-MAD (94 atoms): 217 s on 8 vCPUs (AMD EPYC).", "PBEsol relaxations and responses to fields and strains, for 3 phases, in our DFT code (94 atoms): 2,688 s on 16 vCPUs (AMD EPYC).", "the phases relaxed again in LDA, in our DFT code, with steps from PET-MAD (94 atoms): 257 s on 8 vCPUs (AMD EPYC).", "LDA relaxations and responses to fields and strains, for 2 phases, in our DFT code (94 atoms): 808 s on 16 vCPUs (Intel Xeon).", "HSE06 single points in our DFT code, with a search for lower electronic states (94 atoms): 31 s on one H100."]}